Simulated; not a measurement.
{"formula": "NdIr3B2", "space_group": "P6/mmm", "property": "relaxed structure and formation energy", "method": {"name": "r²SCAN", "program": "our DFT code", "known_error": "On compounds of trivalent lanthanides with 4f in the core in our tests, it missed measured volumes by 1.5% and five formation enthalpies by 0.1 eV per atom on average. Its competing phases and elements may have used one too. Put on one zero, their energies agreed within 0.13 meV per atom in nine of ten, but about one magnetic run in fifty ended in another state."}, "notes": ["A learned potential took the relaxation's first steps, and DFT finished it. No distortion of lower symmetry was looked for, except any that an order of spins or orbitals brings, so the crystal may be unstable against one.", "The values with spin–orbit coupling rest on a further run, with no atom moved. All the others leave it out. In our tests on six compounds, our DFT code and VASP differed by 0.01 eV per atom on average in the coupling's effect on the formation energy. The coupling's change in the states at the Fermi level is from a coarse mesh of k-points, which in our tests left it up to 0.06 per eV per atom off.", "The hull is built from a list of measured and predicted phases of these elements, in the same method. Most of those were relaxed by a learned potential and then loosely by DFT, which in a few left the potential's cell as it was.", "The states at the Fermi level are averaged over about 0.1 eV.", "The formation energy is relative to double hcp Nd, fcc Ir and α-rhombohedral B.", "Our list of phases has no other structure of this formula, so none was compared.", "Nd is calculated as trivalent, with its 4f electrons held in the core, so their moment and levels are left out. Its PAW file is pslibrary's, regenerated with an added f projector that was set by agreement with VASP.", "Holding 4f in the core leaves false steps in formation energy from one lanthanide to the next. The energy above the hull mostly cancels these steps. A frozen 4f shell overstates the lanthanides' contraction. In our r²SCAN tests against measured cells, insulators' volumes were typically 2% too large with Pr or Nd and 1 to 2% too small with Dy to Tm, against 0.5% too large with Y, La or Lu.", "Its values with spin–orbit coupling are our DFT code's without it, plus the changes that VASP finds in r²SCAN, since our DFT code can't add it with our PAW files that hold 4f electrons in the core."], "values": {"formation_energy_eV_per_atom": -0.706, "energy_above_hull_meV_per_atom": 31, "band_gap_eV": 0.0, "states_at_fermi_level_per_eV_per_atom": 0.36, "unenhanced_sommerfeld_coefficient_mJ_per_K2_per_mol_of_atoms": 0.84, "density_g_per_cm3": 14.99, "volume_Å3_per_atom": 13.71, "magnetic_order_without_4f_moments": "none", "formation_energy_with_spin_orbit_eV_per_atom": -0.687, "band_gap_with_spin_orbit_eV": 0.0, "states_at_fermi_level_with_spin_orbit_per_eV_per_atom": 0.39, "dimensions_of_bonding": 3, "is_polar": false, "nearest_neighbours_Å": {"Ir–B": 2.23, "Nd–Nd": 3.12}, "neighbours": {"Nd": "2 Nd at 3.12 Å, 12 Ir at 3.17 Å and 6 B at 3.19 Å", "Ir": "4 B at 2.23 Å, 6 Ir (4 at 2.76 and 2 at 3.12 Å) and 4 Nd at 3.17 Å", "B": "6 Ir at 2.23 Å and 3 Nd at 3.19 Å [BIr₆Nd₃ tricapped trigonal prism]"}, "lowest_mixture_of_other_formulas": [{"formula": "Nd2Ir5B4", "space_group": "Fmmm", "share_of_atoms": 0.458, "formation_energy_eV_per_atom": -0.797, "structure_is_from": "OQMD"}, {"formula": "Nd2Ir9B6", "space_group": "P6/mmm", "share_of_atoms": 0.354, "formation_energy_eV_per_atom": -0.647, "structure_is_from": "Alexandria"}, {"formula": "Nd2Ir5B2", "space_group": "R-3m", "share_of_atoms": 0.188, "formation_energy_eV_per_atom": -0.762, "structure_is_by_analogy": true}], "energy_above_that_mixture_meV_per_atom": 31}, "structure": {"cell": {"a": 5.518, "c": 3.119}, "sites": [["Nd", "1a", 0, 0, 0], ["Ir", "3g", 0.5, 0, 0.5], ["B", "2c", "1/3", "2/3", 0]], "relaxed_in": "r²SCAN", "before_relaxation": {"source": "a calculated one from the Materials Project", "space_group": "P6/mmm", "cell": {"a": 5.656, "c": 2.967}, "sites": [["Nd", "1a", 0, 0, 0], ["Ir", "3g", 0.5, 0, 0.5], ["B", "2c", "1/3", "2/3", 0]]}}, "notes_on_the_results": {"notes": ["The relaxed crystal is itself among the listed phases, one from the Materials Project, and the Materials Project or the COD lists a sample in its space group.", "No lower state came from starting with parallel spins."]}, "run_times": {"relaxation_and_ground_state": ["The learned potential PET-OMat, first guess at the structure, which DFT may not use (6 atoms): 7 s on 4 vCPUs (AMD EPYC).", "Our DFT code, r²SCAN single point, 5 runs (6 atoms): from 5 s (539 k-points, spin-polarised, light settings) to 10 s (128 k-points, spin-polarised) on 4 vCPUs (AMD EPYC), summing to 37 s.", "Our DFT code, r²SCAN relaxation (6 atoms, 588 k-points, 6 steps): 8 s on 4 vCPUs (AMD EPYC).", "Our DFT code, r²SCAN relaxation (6 atoms, 1,296 k-points, 5 steps): 8 s on 16 vCPUs (AMD EPYC).", "Our DFT code, r²SCAN single point with band energies (6 atoms, 637 k-points, bands at 223 k-points): 8 s on 4 vCPUs (AMD EPYC)."]}}